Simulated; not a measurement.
{"formula": "Ta4InC3", "space_group": "P6_3/mmc", "property": "optical response and colour of a metal", "method": {"name": "r²SCAN", "program": "dft", "known_error": "In our tests on 21 metals, its reflectance near 633 nm missed the measured one by 4 percentage points in the median, but by 19 to 28 in copper, TiN and AuAl₂, and in an earlier test by 38 in VN."}, "notes": ["The spectrum is that of independent particles, without local fields or spin–orbit coupling. The free electrons' damping isn't calculated, but taken as 0.1 eV. The transitions between bands are smeared by 0.1 eV, and their lifetimes, which would smooth peaks and dips, are left out.", "A reflectance is a flat surface's at normal incidence, and the colour is that of its mirror reflection in daylight. They and ε are means over polarisations. The film is free-standing and has that mean ε, and the sunlight is AM1.5G. The sphere is far smaller than the wavelength, and a value for a range is a mean over photon energy.", "The lowest plasmon is taken as the first energy at which ε₁ rises through zero with an ε₂ under 2, or under 5 if that zero is sharp. The strongest peak of energy loss can lie far higher. Over 8 eV ε₁ often grazes zero, so the plasmon can be many eV wide, and another zero could have counted. Its energy hasn't been tested against measurement."], "values": {"unscreened_plasma_energy_of_free_electrons_eV": 3.41, "least_unscreened_plasma_energy_over_polarisations_eV": 2.36, "polarisation_of_plasmon_and_onset": "across c", "lowest_plasmon_eV": 21.56, "interband_onset_eV": null, "reflectance_percent": {"450 nm": 57, "550 nm": 58, "633 nm": 56, "650 nm": 56}, "permittivity_at_633_nm": {"ε1": 13, "ε2": 30}, "interband_ε2": {"0.5 eV": 38, "0.75 eV": 22, "1 eV": 21, "1.25 eV": 18, "1.5 eV": 25, "2 eV": 29, "3 eV": 16, "5 eV": 10}, "colour_CIELAB": {"L*": 81, "a*": -4, "b*": 1, "C*": 4}, "sunlight_absorbed_by_an_opaque_piece_percent": 45, "daylight_through_a_10_nm_film_percent": 13, "width_of_hyperbolic_range_eV": 0.0, "absorption_of_a_small_sphere_in_water_um2_per_um3": {"400 to 700 nm": 10, "700 to 1350 nm": 3.5}, "mean_interband_ε2_from_800_to_2500_nm": 23}, "structure": {"cell": {"a": 3.146, "c": 24.853}, "sites": [["Ta", "4e", 0, 0, 0.152], ["Ta", "4f", "1/3", "2/3", 0.0536], ["In", "2c", "1/3", "2/3", 0.25], ["C", "2a", 0, 0, 0], ["C", "4f", "1/3", "2/3", 0.6047]], "relaxed_in": "r²SCAN", "starting_structure": "a calculated one from the Open Quantum Materials Database"}, "ground_state": {"method": "r²SCAN", "program": "dft", "energy_above_hull_meV_per_atom": 12, "magnetic_order": "none"}, "notes_on_the_results": {"notes": ["The free electrons' plasma energy is 3.41 eV (3.8 across c and 2.4 along c). The plasmon is given for light polarised across c, where the crystal conducts best. That polarisation's ε₁ first rises through zero at 0.84 eV, but with an ε₂ of 23 that is too damped to count as a plasmon. The lowest zero that is sharp, or has little loss, is the plasmon at 21.56 eV.", "Up to 8 eV, the mean ε₂ of the transitions between bands has a local peak of 34 at 2.3 eV. For light polarised across c, the ε₂ of the transitions between bands is already over 1 at 0.3 eV, the lowest energy that is looked at, so no onset is given. A clear window, in which it stays under 1 just above the plasmon, is looked for only where the plasmon lies under 5 eV.", "At 633 nm, depending on the polarisation, it reflects 54% across c and 58% along c, a contrast of 4 points.", "The absorption of a small sphere of it in water has no strong, clear peak between 0.5 and 5 eV, but rises to 48 μm² per μm³ by 5 eV. The sphere's plasmon needs ε₁ near −3.5 and a small ε₂.", "From 3.36 eV to 4.65 eV, ε₁ is negative for one polarisation and positive for another, and that is the widest of several such stretches. But to count as hyperbolic it has to be larger in size than ε₂ in both, and no such range is 0.05 eV wide. Within that stretch it comes nearest at 3.65 eV, where ε is −3.7 + 17i across c and 2.8 + 13i along c."]}, "run_times": {"this_property": ["r²SCAN single point with independent-particle optics (16 atoms, 392 k-points, 188 bands, k·p interpolation between the k-points): 2.3 min on 4 vCPUs (AMD EPYC)."]}}